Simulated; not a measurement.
{"formula": "Na2Zn(SeO4)2·2H2O", "space_group": "P-1", "property": "orbital make-up of the electronic states", "method": {"name": "r²SCAN, with Löwdin's projections of the states", "program": "our DFT code", "known_error": "In our tests on 61 crystals, our DFT code and VASP agreed within 0.05 eV on a centre and 1 point on a share nine times in ten, but another choice of orbitals often changes a share by 10 to 60% of itself, and typically moves a centre by 0.1 eV, or by 0.3 for an early metal's d and 0.7 for a metal's p."}, "notes": ["Our DFT code projects the states on free atoms' orbitals, made orthogonal by Löwdin's method, and our own script averages over energy, so counts and shares are approximate.", "A shell's centre is the mean energy of the middle 80% of its filled states, over all its element's atoms, and its marks are the means around their 10% and 90% points. Its count includes its share of the bonds, so a formally empty shell has one too.", "What a shell has below the lowest energy that is counted, as in the 2s bands of N, O and F, is left out, so its count can be short.", "In our tests against measurement (in arXiv:1505.05245 and arXiv:2007.11150), r²SCAN put the d states of Zn and Cd 1.6 to 3.2 eV too high.", "Energies are from the valence-band top, and states are counted down to −12 eV, or −17 for Zn 3d. A shell may have gaps between its marks, so its centre is a mean and needn't be a level. Weight in a distant band can pull a mark far out, and the centre too.", "The shares of the highest filled and the lowest empty state are means over any states that are degenerate with them. Those within 0.3 eV can differ, since a flatter band nearby can outweigh that state.", "These states are calculated without spin–orbit coupling, which would split Se 4p.", "The remaining notes are on the crystal's structure and ground state.", "The gap in r²SCAN is typically 20 to 30% too narrow, by our tests."], "caution": "Some of these results are doubtful; see the notes after them.", "values": {"filled_shells": {"Zn 3d": {"electrons_per_atom": 10.0, "centre_eV": -3.58, "lower_mark_eV": -5.0, "upper_mark_eV": -1.6}, "H 1s": {"electrons_per_atom": 0.4, "centre_eV": -7.01, "lower_mark_eV": -8.1, "upper_mark_eV": -4.0}, "Se 4p": {"electrons_per_atom": 1.4, "centre_eV": -5.17, "lower_mark_eV": -6.1, "upper_mark_eV": -3.1}, "O 2p": {"electrons_per_atom": 5.0, "centre_eV": -2.46, "lower_mark_eV": -6.4, "upper_mark_eV": -0.4}}, "shares_within_0.3_eV_of_the_valence_band_top_percent": {"O 2p": 88, "Zn 3d": 11, "the rest": 1}, "shares_within_0.3_eV_of_the_conduction_band_bottom_percent": {"O 2p": 26, "H 1s": 4, "the rest": 70}, "shares_of_the_highest_filled_state_percent": {"O 2p": 92, "Zn 3d": 7, "the rest": 1}, "shares_of_the_lowest_empty_state_percent": {"O 2p": 23, "H 1s": 4, "the rest": 73}}, "structure": {"cell": {"a": 5.543, "b": 5.935, "c": 7.137, "alpha": 108.23, "beta": 98.67, "gamma": 107.84}, "sites": [["Na", "2i", 0.3435, 0.7195, 0.25], ["Zn", "1a", 0, 0, 0], ["H", "2i", 0.0805, 0.1536, 0.7026], ["H", "2i", 0.1407, 0.124, 0.3893], ["Se", "2i", 0.3291, 0.6639, 0.7597], ["O", "2i", 0.0713, 0.9599, 0.271], ["O", "2i", 0.0819, 0.6595, 0.8664], ["O", "2i", 0.2847, 0.3635, 0.6277], ["O", "2i", 0.3486, 0.8297, 0.6155], ["O", "2i", 0.3994, 0.229, 0.0509]], "relaxed_in": "r²SCAN", "starting_structure": "a measured one from the Crystallography Open Database"}, "ground_state": {"method": "r²SCAN", "program": "our DFT code", "energy_above_hull_meV_per_atom": 0, "magnetic_order": "none"}, "notes_on_the_results": {"notes": ["The rest of the states lies in shells that aren't named, such as most elements' outer s, or in no orbital, as between the atoms. At the conduction-band bottom it is so large that the named shells are a poor description. Most metals' empty p shells aren't projected on, so their neighbours' counts and shares take in part of that weight."]}, "run_times": {"this_property": ["Our DFT code, r²SCAN single point with density of states (19 atoms, 100 k-points, 1,089-point k-mesh for the density of states): 38 s on 16 vCPUs (AMD EPYC)."]}}